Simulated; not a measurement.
{"formula": "C7H10F6O3", "space_group": "P2_1", "property": "relaxed structure and formation energy", "method": {"name": "r²SCAN+rVV10", "program": "dft", "known_error": "On molecular and organic crystals with hydrogen in our tests, none with a Hubbard U, it put 14 formation energies 0.1 eV per atom below their measured enthalpies, and made volumes 5% too small, on average. Its competing phases and elements may have used any of our builds. Put on one zero, their energies agreed within 0.13 meV per atom in nine of ten, but about one magnetic run in fifty ended in another state."}, "notes": ["The hull is built from a list of measured and predicted phases of these elements, in the same method. Most of those were relaxed by a learned potential and then loosely by DFT, which in a few left the potential's cell as it was.", "The formation energy leaves out zero-point energy, which matters with so much hydrogen.", "The cohesive energy is relative to free atoms, and not to free molecules.", "An organic compound can lie far above the hull and still keep, since its bonds change only over high barriers.", "The groups are judged by their atoms' distances, and leave out bonds to metals.", "A label such as C1 counts that element's sites, in the structure's order.", "The formation energy is relative to graphite, H₂ molecules, O₂ molecules and F₂ molecules.", "Our list of phases has no other structure of this formula, so none was compared.", "In a crystal of molecules, the gap in r²SCAN+rVV10 was typically 35 to 45% narrower than by G₀W₀ in our tests."], "structure": {"cell": {"a": 4.65, "b": 9.581, "c": 10.66, "beta": 99.55}, "sites": [["C", "2a", 0.0274, 0, 0.2407], ["C", "2a", 0.0808, 0.5904, 0.8748], ["C", "2a", 0.127, 0.8562, 0.2048], ["C", "2a", 0.2007, 0.7276, 0.833], ["C", "2a", 0.2672, 0.7767, 0.3222], ["C", "2a", 0.3224, 0.6238, 0.2953], ["C", "2a", 0.4909, 0.5542, 0.4136], ["H", "2a", 0.0982, 0.1159, 0.0739], ["H", "2a", 0.1471, 0.4872, 0.7029], ["H", "2a", 0.1166, 0.5671, 0.2718], ["H", "2a", 0.1292, 0.7824, 0.3957], ["H", "2a", 0.2078, 0.0534, 0.3001], ["H", "2a", 0.2262, 0.3415, 0.9194], ["H", "2a", 0.2845, 0.8683, 0.1398], ["H", "2a", 0.3412, 0.5567, 0.0416], ["H", "2a", 0.3661, 0.1724, 0.8061], ["H", "2a", 0.4735, 0.8278, 0.3605], ["O", "2a", 0.1158, 0.2762, 0.859], ["O", "2a", 0.3085, 0.5193, 0.9543], ["O", "2a", 0.4782, 0.6023, 0.1941], ["F", "2a", 0.0035, 0.3018, 0.2426], ["F", "2a", 0.2408, 0.111, 0.5537], ["F", "2a", 0.3041, 0.8088, 0.9341], ["F", "2a", 0.3543, 0.5685, 0.515], ["F", "2a", 0.4233, 0.7064, 0.7696], ["F", "2a", 0.4709, 0.9176, 0.6034]], "relaxed_in": "r²SCAN+rVV10", "before_relaxation": {"source": "a measured one from the Crystallography Open Database", "space_group": "P2_1", "cell": {"a": 4.903, "b": 9.882, "c": 10.784, "beta": 100.54}, "sites": [["C", "2a", 0.0228, 0, 0.2389], ["C", "2a", 0.0894, 0.5891, 0.8735], ["C", "2a", 0.1065, 0.859, 0.202], ["C", "2a", 0.1897, 0.7231, 0.8302], ["C", "2a", 0.2524, 0.7821, 0.3173], ["C", "2a", 0.3097, 0.6345, 0.2897], ["C", "2a", 0.468, 0.565, 0.4063], ["H", "2a", 0.0565, 0.1053, 0.0771], ["H", "2a", 0.1176, 0.4913, 0.7088], ["H", "2a", 0.1306, 0.5886, 0.2658], ["H", "2a", 0.1387, 0.7856, 0.382], ["H", "2a", 0.183, 0.0438, 0.289], ["H", "2a", 0.2276, 0.3277, 0.91], ["H", "2a", 0.2323, 0.8675, 0.1415], ["H", "2a", 0.3382, 0.5527, 0.0214], ["H", "2a", 0.4109, 0.1697, 0.8], ["H", "2a", 0.4269, 0.8267, 0.3503], ["O", "2a", 0.1328, 0.2825, 0.8544], ["O", "2a", 0.316, 0.5226, 0.9494], ["O", "2a", 0.4572, 0.6173, 0.1906], ["F", "2a", 0.0097, 0.2919, 0.2401], ["F", "2a", 0.2863, 0.1229, 0.5538], ["F", "2a", 0.302, 0.8004, 0.927], ["F", "2a", 0.3345, 0.5712, 0.5021], ["F", "2a", 0.3843, 0.7071, 0.7609], ["F", "2a", 0.4836, 0.9361, 0.6135]]}}, "values": {"formation_energy_eV_per_atom": -0.907, "energy_above_hull_meV_per_atom": 218, "cohesive_energy_eV_per_atom": 4.41, "band_gap_eV": 6.63, "gap_is_direct": false, "least_direct_gap_eV": 6.9, "density_g_per_cm3": 1.82, "volume_Å3_per_atom": 9.01, "magnetic_order": "none", "covalent_groups_of_non_metals_per_formula_unit": {"C7H10F6O3": 1}, "dimensions_of_bonding": 0, "is_polar": true, "nearest_neighbours_Å": {"H–O": 0.98, "C–H": 1.09, "C–F": 1.34}, "neighbours": {"C1 and C5": "2 H at 1.09 Å (107 to 108° apart) and 2 C at 1.52 Å (C–C–C 113°)", "C2, C3 and C6": "1 H at 1.09 to 1.10 Å, 1 O at 1.41 to 1.44 Å and 2 C at 1.52 Å", "C4 and C7": "3 F at 1.34 to 1.35 Å and 1 C at 1.52 Å", "H1, H2, H3, H4, H5, H7 and H10": "1 C at 1.09 to 1.10 Å", "H6": "1 O at 0.98 Å, facing 1 O at 1.77 Å (O–H···O 145°)", "H8 and H9": "1 O at 0.99 Å, facing 1 O at 1.70 Å (O–H···O 160 to 166°)", "O1, O2 and O3": "1 H at 0.98 to 0.99 Å and 1 C at 1.41 to 1.44 Å", "F1, F2, F3, F4, F5 and F6": "1 C at 1.34 to 1.35 Å"}, "lowest_mixture_of_other_formulas": [{"formula": "(H3O)(HF)3F", "space_group": "P-1", "share_of_atoms": 0.423, "formation_energy_eV_per_atom": -1.541, "structure_is_from": "the Materials Project"}, {"formula": "(H3O)(HF)F", "space_group": "P2_1/c", "share_of_atoms": 0.269, "formation_energy_eV_per_atom": -1.46, "structure_is_from": "the Materials Project"}, {"formula": "C", "share_of_atoms": 0.25}, {"formula": "CO2", "space_group": "Pa-3", "share_of_atoms": 0.058, "formation_energy_eV_per_atom": -1.384, "structure_is_from": "the Materials Project"}], "energy_above_that_mixture_meV_per_atom": 218}, "measured": ["Measured at 293 K: a = 4.903 Å, b = 9.882 Å, c = 10.784 Å and β = 100.54° (Sperandio et al., Chemical science, 2020; COD 1556847). The relaxed volume is 8.8% smaller. In the measured cell, the relaxed fractional coordinates put every atom within 0.27 Å of its measured place."], "notes_on_the_results": {"notes": ["DFT reaches this structure both by itself and after a learned potential has taken the relaxation's first steps. No distortion of lower symmetry was looked for, except any that an order of spins or orbitals brings, so the crystal may be unstable against one.", "Its volume ends 9% smaller than in the measured structure from which it began. The calculation leaves out thermal and zero-point expansion.", "The strongest bonds, judged by their lengths, form separate C₇H₁₀O₃F₆ groups, and the shortest contact between those is H–O at 1.70 Å. Between atoms other than H it is O–O at 2.65 Å.", "No moments survive from a start with parallel spins.", "The band gap is indirect, from the zone-boundary point k = (0.5, 0, 0) to Γ. The least direct gap lies at Γ. Here k is in the reciprocal axes of the conventional cell."]}, "run_times": {"relaxation_and_ground_state": ["The learned potential PET-MAD, first guess at the structure, which DFT may not use (52 atoms): 19 s on 4 vCPUs (Intel Xeon).", "r²SCAN+rVV10 single point, 2 runs (52 atoms, 20 k-points, spin-polarised): 14 to 16 s each on 16 vCPUs (AMD EPYC).", "r²SCAN+rVV10 relaxation, 4 runs (52 atoms): from 17 s (16 k-points, 8 steps) to 42 s (20 k-points, 13 steps) on 16 vCPUs (AMD EPYC), summing to 1.7 min.", "r²SCAN+rVV10 single point with band energies, 2 runs (52 atoms, 20 k-points): 14 s (bands at 26 k-points) and 30 s (bands at 62 k-points) on 16 vCPUs (AMD EPYC).", "Together these used 48 vCPU-minutes."]}}